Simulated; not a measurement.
{"material": "amorphous B₀.₉Sc₀.₁O₁.₂₉N₀.₁₄ on 4H-SiC", "family": "amorphous insulators on GaN and silicon carbide", "design": {"channel": "4H-SiC", "host": "B", "guest": "Sc", "share": 0.1, "nitrogen": 0.1}, "what": "one periodic stack of amorphous B₀.₉Sc₀.₁O₁.₂₉N₀.₁₄ and 4H-SiC(0001), with two interfaces", "formula": "Sc5B45C120H24N8O75Si120", "method": "Quenched from the melt with the learned potential PET-MAD, and partly relaxed in r²SCAN with the channel's inner planes held. The barriers use this stack's line-up, HSE06 edges for the channel, and dielectric-dependent PBE0 edges for the vibrating glass. The channel is two mirrored halves, whose backs are capped with hydrogen and face each other across a gap.", "check_against_measurements": {"summary": "Barriers for holes were compared with 18 photoemission values from three groups, mostly of simple oxides on GaN. A change of insulator within one group's values was 0.63 eV off, against 1.03 eV for predicting no change, but among the metal oxides alone it was hardly better than predicting no change. Barriers for electrons failed the same check (1.6 eV off, no better than no change), and oxynitrides, the interface's own dipole and the other properties are unchecked.", "properties": {"barrier for holes": {"bar": "missed, with an error in a change of 0.63 eV, where 0.5 was allowed and predicting no change gives 1.03", "least_change_taken_as_resolved": "0.65 eV"}}, "failed": {"barrier for electrons": "an error in a change of 1.63 eV, against a bar of 0.50 and 1.60 for predicting no change"}}, "known_limit": "Against 12 measured cases on GaN and SiC, ten of this method's conduction edges were within about 0.8 eV, as often high as low. MgO's was about 3 eV too low, and that of an oxide of Al and Ti 1.5 eV too high. So a change in the barrier for electrons between insulators was no better than predicting none.", "caveats": ["By our own rule, a cell is partly crystallised if its cations' strongest Bragg peak is over half a perfect crystal's. Glassy ones have 0.15 to 0.4 of it, and some lie between.", "The hybrid's gaps of these glasses can miss those of real films by about 2 eV either way. Silica's is 9.9 eV against a measured 8.9 (Afanas'ev and Stesmans, 2000), and MgO's barriers on GaN are 2.3 eV for holes and 0.1 for electrons, against a measured 1.2 and 2.8 (Supardan and colleagues, 2019)."], "quench_ps": 13.8, "partly_crystallised": false, "strongest_bragg_peak_of_the_cations": 0.177, "barriers_ev": {"electrons": 3.19, "holes": 2.381}, "r2scan_gap_at_one_k_point_ev": 2.551, "largest_force_left_ev_angstrom": 0.12, "structure_from_learned_potential": {"lattice_angstrom": [[9.228, 5.328, 0.0], [-9.228, 5.328, 0.0], [0.0, 0.0, 47.833]], "sites_fractional": [["Si", 0.992, 0.4945, 0.5739], ["Si", 0.1692, 0.8335, 0.5721], ["Si", 0.0017, 0.0019, 0.5709], ["Si", 0.1683, 0.3382, 0.5727], ["Si", 0.3291, 0.6607, 0.5732], ["Si", 0.3334, 0.1678, 0.5721], ["Si", 0.5004, 0.5001, 0.5725], ["Si", 0.6703, 0.8464, 0.5758], ["Si", 0.4972, 0.002, 0.572], ["Si", 0.6715, 0.3338, 0.5727], ["Si", 0.8368, 0.6729, 0.5734], ["Si", 0.8338, 0.164, 0.572], ["C", 0.1627, 0.6616, 0.5605], ["C", 0.332, 0.0016, 0.5588], ["C", 0.1682, 0.171, 0.5598], ["C", 0.3357, 0.5001, 0.559], ["C", 0.4972, 0.8322, 0.5614], ["C", 0.5036, 0.3343, 0.5603], ["C", 0.6677, 0.6728, 0.5621], ["C", 0.8344, 0.0002, 0.5588], ["C", 0.6674, 0.1666, 0.5593], ["C", 0.8329, 0.5038, 0.5599], ["C", 0.0017, 0.8343, 0.5592], ["C", 0.9993, 0.3336, 0.5599], ["Si", 0.1655, 0.6651, 0.5206], ["Si", 0.3331, 0.0003, 0.5198], ["Si", 0.1669, 0.1677, 0.5201], ["Si", 0.3338, 0.5001, 0.52], ["Si", 0.4996, 0.8328, 0.521], ["Si", 0.5009, 0.3335, 0.5203], ["Si", 0.6669, 0.6685, 0.5211], ["Si", 0.833, 0.9996, 0.5199], ["Si", 0.6667, 0.1667, 0.5201], ["Si", 0.8335, 0.501, 0.5203], ["Si", 1.0, 0.833, 0.52], ["Si", 0.9999, 0.3336, 0.5204], ["C", 0.1667, 0.5, 0.5072], ["C", 0.3333, 0.8333, 0.5072], ["C", 0.1667, 1.0, 0.5072], ["C", 0.3333, 0.3333, 0.5072], ["C", 0.5, 0.6667, 0.5072], ["C", 0.5, 0.1667, 0.5072], ["C", 0.6667, 0.5, 0.5072], ["C", 0.8333, 0.8333, 0.5072], ["C", 0.6667, 1.0, 0.5072], ["C", 0.8333, 0.3333, 0.5072], ["C", 0.0, 0.6667, 0.5072], ["C", 0.0, 0.1667, 0.5072], ["Si", 0.1667, 0.5, 0.4676], ["Si", 0.3333, 0.8333, 0.4676], ["Si", 0.1667, 1.0, 0.4676], ["Si", 0.3333, 0.3333, 0.4676], ["Si", 0.5, 0.6667, 0.4676], ["Si", 0.5, 0.1667, 0.4676], ["Si", 0.6667, 0.5, 0.4676], ["Si", 0.8333, 0.8333, 0.4676], ["Si", 0.6667, 1.0, 0.4676], ["Si", 0.8333, 0.3333, 0.4676], ["Si", 0.0, 0.6667, 0.4676], ["Si", 0.0, 0.1667, 0.4676], ["C", 0.1667, 0.6667, 0.4544], ["C", 0.3333, 0.0, 0.4544], ["C", 0.1667, 0.1667, 0.4544], ["C", 0.3333, 0.5, 0.4544], ["C", 0.5, 0.8333, 0.4544], ["C", 0.5, 0.3333, 0.4544], ["C", 0.6667, 0.6667, 0.4544], ["C", 0.8333, 0.0, 0.4544], ["C", 0.6667, 0.1667, 0.4544], ["C", 0.8333, 0.5, 0.4544], ["C", 0.0, 0.8333, 0.4544], ["C", 0.0, 0.3333, 0.4544], ["Si", 0.1667, 0.6667, 0.415], ["Si", 0.3333, 0.0, 0.415], ["Si", 0.1667, 0.1667, 0.415], ["Si", 0.3333, 0.5, 0.415], ["Si", 0.5, 0.8333, 0.415], ["Si", 0.5, 0.3333, 0.415], ["Si", 0.6667, 0.6667, 0.415], ["Si", 0.8333, 0.0, 0.415], ["Si", 0.6667, 0.1667, 0.415], ["Si", 0.8333, 0.5, 0.415], ["Si", 0.0, 0.8333, 0.415], ["Si", 0.0, 0.3333, 0.415], ["C", 1.0, 0.5, 0.4019], ["C", 0.1667, 0.8333, 0.4019], ["C", 0.0, 0.0, 0.4019], ["C", 0.1667, 0.3333, 0.4019], ["C", 0.3333, 0.6667, 0.4019], ["C", 0.3333, 0.1667, 0.4019], ["C", 0.5, 0.5, 0.4019], ["C", 0.6667, 0.8333, 0.4019], ["C", 0.5, 1.0, 0.4019], ["C", 0.6667, 0.3333, 0.4019], ["C", 0.8333, 0.6667, 0.4019], ["C", 0.8333, 0.1667, 0.4019], ["Si", 1.0, 0.5, 0.3624], ["Si", 0.1667, 0.8333, 0.3624], ["Si", 0.0, 0.0, 0.3624], ["Si", 0.1667, 0.3333, 0.3624], ["Si", 0.3333, 0.6667, 0.3624], ["Si", 0.3333, 0.1667, 0.3624], ["Si", 0.5, 0.5, 0.3624], ["Si", 0.6667, 0.8333, 0.3624], ["Si", 0.5, 1.0, 0.3624], ["Si", 0.6667, 0.3333, 0.3624], ["Si", 0.8333, 0.6667, 0.3624], ["Si", 0.8333, 0.1667, 0.3624], ["C", 0.1667, 0.6667, 0.3492], ["C", 0.3333, 0.0, 0.3492], ["C", 0.1667, 0.1667, 0.3492], ["C", 0.3333, 0.5, 0.3492], ["C", 0.5, 0.8333, 0.3492], ["C", 0.5, 0.3333, 0.3492], ["C", 0.6667, 0.6667, 0.3492], ["C", 0.8333, 0.0, 0.3492], ["C", 0.6667, 0.1667, 0.3492], ["C", 0.8333, 0.5, 0.3492], ["C", 0.0, 0.8333, 0.3492], ["C", 0.0, 0.3333, 0.3492], ["H", 0.1667, 0.6667, 0.3268], ["H", 0.3333, 0.0, 0.3268], ["H", 0.1667, 0.1667, 0.3268], ["H", 0.3333, 0.5, 0.3268], ["H", 0.5, 0.8333, 0.3268], ["H", 0.5, 0.3333, 0.3268], ["H", 0.6667, 0.6667, 0.3268], ["H", 0.8333, 0.0, 0.3268], ["H", 0.6667, 0.1667, 0.3268], ["H", 0.8333, 0.5, 0.3268], ["H", 0.0, 0.8333, 0.3268], ["H", 0.0, 0.3333, 0.3268], ["Si", 0.9997, 0.5033, 0.0005], ["Si", 0.1636, 0.8313, 0.0001], ["Si", 0.9952, 0.0063, 0.0003], ["Si", 0.1714, 0.3327, 0.9989], ["Si", 0.336, 0.6693, 0.0006], ["Si", 0.3315, 0.171, 0.9994], ["Si", 0.5043, 0.5041, 0.9993], ["Si", 0.6653, 0.8315, 0.0018], ["Si", 0.5054, 0.0045, 0.9999], ["Si", 0.6729, 0.3387, 0.0015], ["Si", 0.8316, 0.665, 0.0016], ["Si", 0.8283, 0.1613, 0.9992], ["C", 0.1681, 0.6673, 0.0134], ["C", 0.3334, 0.0016, 0.0109], ["C", 0.1657, 0.167, 0.0136], ["C", 0.3356, 0.5013, 0.0124], ["C", 0.5002, 0.8357, 0.0134], ["C", 0.5017, 0.3352, 0.0122], ["C", 0.667, 0.6664, 0.014], ["C", 0.83, 0.9995, 0.0145], ["C", 0.6687, 0.17, 0.0134], ["C", 0.8359, 0.5025, 0.0156], ["C", 0.9987, 0.837, 0.0119], ["C", 0.0007, 0.3325, 0.0104], ["Si", 0.1668, 0.6665, 0.0528], ["Si", 0.3333, 0.0004, 0.052], ["Si", 0.1664, 0.1667, 0.0527], ["Si", 0.3337, 0.5, 0.0523], ["Si", 0.4999, 0.8339, 0.0529], ["Si", 0.5002, 0.3338, 0.0524], ["Si", 0.6665, 0.6661, 0.0532], ["Si", 0.8328, 0.0001, 0.0532], ["Si", 0.6674, 0.1673, 0.0528], ["Si", 0.8339, 0.5003, 0.0538], ["Si", 0.9998, 0.8342, 0.0524], ["Si", 0.0001, 0.3329, 0.0517], ["C", 0.1667, 0.5, 0.0657], ["C", 0.3333, 0.8333, 0.0657], ["C", 0.1667, 1.0, 0.0657], ["C", 0.3333, 0.3333, 0.0657], ["C", 0.5, 0.6667, 0.0657], ["C", 0.5, 0.1667, 0.0657], ["C", 0.6667, 0.5, 0.0657], ["C", 0.8333, 0.8333, 0.0657], ["C", 0.6667, 1.0, 0.0657], ["C", 0.8333, 0.3333, 0.0657], ["C", 0.0, 0.6667, 0.0657], ["C", 0.0, 0.1667, 0.0657], ["Si", 0.1667, 0.5, 0.1053], ["Si", 0.3333, 0.8333, 0.1053], ["Si", 0.1667, 1.0, 0.1053], ["Si", 0.3333, 0.3333, 0.1053], ["Si", 0.5, 0.6667, 0.1053], ["Si", 0.5, 0.1667, 0.1053], ["Si", 0.6667, 0.5, 0.1053], ["Si", 0.8333, 0.8333, 0.1053], ["Si", 0.6667, 1.0, 0.1053], ["Si", 0.8333, 0.3333, 0.1053], ["Si", 0.0, 0.6667, 0.1053], ["Si", 0.0, 0.1667, 0.1053], ["C", 0.1667, 0.6667, 0.1185], ["C", 0.3333, 0.0, 0.1185], ["C", 0.1667, 0.1667, 0.1185], ["C", 0.3333, 0.5, 0.1185], ["C", 0.5, 0.8333, 0.1185], ["C", 0.5, 0.3333, 0.1185], ["C", 0.6667, 0.6667, 0.1185], ["C", 0.8333, 0.0, 0.1185], ["C", 0.6667, 0.1667, 0.1185], ["C", 0.8333, 0.5, 0.1185], ["C", 0.0, 0.8333, 0.1185], ["C", 0.0, 0.3333, 0.1185], ["Si", 0.1667, 0.6667, 0.1579], ["Si", 0.3333, 0.0, 0.1579], ["Si", 0.1667, 0.1667, 0.1579], ["Si", 0.3333, 0.5, 0.1579], ["Si", 0.5, 0.8333, 0.1579], ["Si", 0.5, 0.3333, 0.1579], ["Si", 0.6667, 0.6667, 0.1579], ["Si", 0.8333, 0.0, 0.1579], ["Si", 0.6667, 0.1667, 0.1579], ["Si", 0.8333, 0.5, 0.1579], ["Si", 0.0, 0.8333, 0.1579], ["Si", 0.0, 0.3333, 0.1579], ["C", 1.0, 0.5, 0.171], ["C", 0.1667, 0.8333, 0.171], ["C", 0.0, 0.0, 0.171], ["C", 0.1667, 0.3333, 0.171], ["C", 0.3333, 0.6667, 0.171], ["C", 0.3333, 0.1667, 0.171], ["C", 0.5, 0.5, 0.171], ["C", 0.6667, 0.8333, 0.171], ["C", 0.5, 1.0, 0.171], ["C", 0.6667, 0.3333, 0.171], ["C", 0.8333, 0.6667, 0.171], ["C", 0.8333, 0.1667, 0.171], ["Si", 1.0, 0.5, 0.2106], ["Si", 0.1667, 0.8333, 0.2106], ["Si", 0.0, 0.0, 0.2106], ["Si", 0.1667, 0.3333, 0.2106], ["Si", 0.3333, 0.6667, 0.2106], ["Si", 0.3333, 0.1667, 0.2106], ["Si", 0.5, 0.5, 0.2106], ["Si", 0.6667, 0.8333, 0.2106], ["Si", 0.5, 1.0, 0.2106], ["Si", 0.6667, 0.3333, 0.2106], ["Si", 0.8333, 0.6667, 0.2106], ["Si", 0.8333, 0.1667, 0.2106], ["C", 0.1667, 0.6667, 0.2237], ["C", 0.3333, 0.0, 0.2237], ["C", 0.1667, 0.1667, 0.2237], ["C", 0.3333, 0.5, 0.2237], ["C", 0.5, 0.8333, 0.2237], ["C", 0.5, 0.3333, 0.2237], ["C", 0.6667, 0.6667, 0.2237], ["C", 0.8333, 0.0, 0.2237], ["C", 0.6667, 0.1667, 0.2237], ["C", 0.8333, 0.5, 0.2237], ["C", 0.0, 0.8333, 0.2237], ["C", 0.0, 0.3333, 0.2237], ["H", 0.1667, 0.6667, 0.2461], ["H", 0.3333, 0.0, 0.2461], ["H", 0.1667, 0.1667, 0.2461], ["H", 0.3333, 0.5, 0.2461], ["H", 0.5, 0.8333, 0.2461], ["H", 0.5, 0.3333, 0.2461], ["H", 0.6667, 0.6667, 0.2461], ["H", 0.8333, 0.0, 0.2461], ["H", 0.6667, 0.1667, 0.2461], ["H", 0.8333, 0.5, 0.2461], ["H", 0.0, 0.8333, 0.2461], ["H", 0.0, 0.3333, 0.2461], ["O", 0.0177, 0.4046, 0.8686], ["O", 0.4426, 0.326, 0.6457], ["O", 0.0703, 0.9867, 0.6509], ["N", 0.0054, 0.3554, 0.7288], ["O", 0.9277, 0.5404, 0.8012], ["O", 0.6807, 0.0543, 0.6456], ["B", 0.4165, 0.3023, 0.7283], ["N", 0.9821, 0.5321, 0.9646], ["O", 0.4634, 0.232, 0.8934], ["N", 0.8489, 0.6856, 0.6104], ["B", 0.0414, 0.3128, 0.7853], ["O", 0.4374, 0.5361, 0.7888], ["O", 0.2685, 0.3152, 0.872], ["O", 0.3335, 0.1774, 0.6059], ["B", 0.1076, 0.0309, 0.8449], ["B", 0.3732, 0.8332, 0.6708], ["B", 0.2398, 0.0344, 0.7276], ["O", 0.8092, 0.0989, 0.7302], ["B", 0.3106, 0.6796, 0.9396], ["O", 0.3076, 0.6254, 0.6071], ["O", 0.8698, 0.6744, 0.7117], ["O", 0.7166, 0.3705, 0.9676], ["B", 0.5073, 0.5709, 0.7229], ["O", 0.1789, 0.8326, 0.6056], ["N", 0.265, 0.6095, 0.8715], ["B", 0.9228, 0.2129, 0.7427], ["O", 0.2415, 0.7136, 0.7545], ["B", 0.8355, 0.5081, 0.964], ["O", 0.5323, 0.0222, 0.966], ["O", 0.1234, 0.1551, 0.8356], ["O", 0.8178, 0.6286, 0.9674], ["O", 0.5996, 0.4637, 0.8105], ["B", 0.8233, 0.3627, 0.6207], ["O", 0.494, 0.4912, 0.607], ["O", 0.8837, 0.0319, 0.6424], ["O", 0.9565, 0.4621, 0.6082], ["O", 0.4109, 0.0929, 0.6443], ["Sc", 0.2634, 0.5576, 0.7413], ["O", 0.9984, 0.6913, 0.6694], ["O", 0.0534, 0.2181, 0.6924], ["O", 0.4037, 0.6923, 0.918], ["B", 0.6591, 0.09, 0.9506], ["B", 0.5696, 0.2606, 0.8741], ["Sc", 0.3871, 0.118, 0.7778], ["O", 0.9996, 0.5517, 0.7069], ["B", 0.2715, 0.2704, 0.9509], ["O", 0.3228, 0.1919, 0.9655], ["O", 0.642, 0.5639, 0.6468], ["B", 0.7453, 0.6287, 0.6288], ["B", 0.5804, 0.5448, 0.9395], ["O", 0.8723, 0.254, 0.9061], ["O", 0.5714, 0.4365, 0.9226], ["O", 0.3469, 0.6758, 0.9665], ["O", 0.6265, 0.5959, 0.7089], ["B", 0.2812, 0.8526, 0.7601], ["B", 0.3392, 0.6547, 0.8934], ["O", 0.5363, 0.2979, 0.7186], ["O", 0.4023, 0.4214, 0.7288], ["O", 0.7369, 0.1768, 0.6891], ["O", 0.6384, 0.1187, 0.9239], ["B", 0.4314, 0.9759, 0.7165], ["B", 0.7044, 0.0997, 0.7132], ["B", 0.6401, 0.3166, 0.7387], ["B", 0.4501, 0.317, 0.9126], ["B", 0.3947, 0.1965, 0.6315], ["B", 0.7418, 0.1804, 0.6602], ["O", 0.6775, 0.2307, 0.8792], ["O", 0.1786, 0.3633, 0.6069], ["B", 0.0048, 0.4878, 0.8125], ["O", 0.2955, 0.9113, 0.7856], ["O", 0.1482, 0.8029, 0.966], ["O", 0.4007, 0.9401, 0.6892], ["O", 0.8149, 0.3172, 0.6479], ["O", 0.2055, 0.4741, 0.6982], ["B", 0.5699, 0.5413, 0.7901], ["O", 0.1809, 0.6656, 0.9322], ["O", 0.4906, 0.016, 0.6052], ["N", 0.7918, 0.3923, 0.7381], ["O", 0.8314, 0.1545, 0.6056], ["O", 0.0892, 0.9154, 0.8533], ["B", 0.9544, 0.6418, 0.6957], ["B", 0.0006, 0.3295, 0.8925], ["B", 0.5176, 0.3315, 0.8247], ["O", 0.9735, 0.3467, 0.8046], ["O", 0.6565, 0.681, 0.9284], ["O", 0.6946, 0.3365, 0.6072], ["B", 0.7645, 0.711, 0.7055], ["O", 0.674, 0.6074, 0.7712], ["B", 0.3048, 0.4463, 0.7997], ["O", 0.2304, 0.487, 0.6493], ["O", 0.3794, 0.857, 0.6431], ["O", 0.655, 0.8117, 0.9683], ["O", 0.1951, 0.3256, 0.9648], ["B", 0.1001, 0.67, 0.9539], ["O", 0.6877, 0.8891, 0.609], ["O", 0.5706, 0.0317, 0.7257], ["O", 0.7973, 0.8428, 0.6969], ["O", 0.4009, 0.2198, 0.813], ["O", 0.1164, 0.5643, 0.8306], ["N", 0.7995, 0.1197, 0.9634], ["B", 0.428, 0.9884, 0.6307], ["Sc", 0.7672, 0.4864, 0.7767], ["B", 0.2385, 0.4948, 0.6207], ["O", 0.1272, 0.9896, 0.7114], ["B", 0.8643, 0.0374, 0.9527], ["O", 0.9747, 0.0287, 0.9667], ["B", 0.2566, 0.5566, 0.674], ["O", 0.8014, 0.94, 0.9306], ["N", 0.3224, 0.964, 0.7365], ["B", 0.5167, 0.4534, 0.6326], ["B", 0.729, 0.2017, 0.9029], ["O", 0.1927, 0.4062, 0.7803], ["O", 0.0139, 0.9996, 0.6046], ["Sc", 0.984, 0.0107, 0.6881], ["O", 0.9677, 0.1945, 0.7684], ["B", 0.9901, 0.0148, 0.6318], ["B", 0.9235, 0.4345, 0.724], ["Sc", 0.0477, 0.7994, 0.6356], ["B", 0.1353, 0.5274, 0.8567], ["O", 0.4646, 0.6633, 0.731], ["B", 0.7034, 0.8086, 0.9418], ["O", 0.1071, 0.3179, 0.9062], ["O", 0.5759, 0.3276, 0.8497], ["B", 0.082, 0.34, 0.7042], ["O", 0.3327, 0.6985, 0.6805], ["N", 0.3072, 0.2925, 0.9214], ["O", 0.3008, 0.1779, 0.7408], ["O", 0.5119, 0.5111, 0.9652], ["B", 0.225, 0.2921, 0.8451], ["O", 0.2842, 0.4044, 0.8268], ["B", 0.7653, 0.0298, 0.6248], ["B", 0.2246, 0.308, 0.8994], ["O", 0.5852, 0.2801, 0.7663]]}, "structure_after_r2scan": {"lattice_angstrom": [[9.228, 5.328, 0.0], [-9.228, 5.328, 0.0], [0.0, 0.0, 47.833]], "sites_fractional": [["Si", 0.9907, 0.4915, 0.574], ["Si", 0.1669, 0.8339, 0.5713], ["Si", 0.0017, 0.0012, 0.5708], ["Si", 0.1676, 0.336, 0.5725], ["Si", 0.3285, 0.6594, 0.5732], ["Si", 0.3328, 0.1674, 0.5718], ["Si", 0.5002, 0.4991, 0.5727], ["Si", 0.6695, 0.8426, 0.5751], ["Si", 0.4937, 0.9971, 0.5728], ["Si", 0.6707, 0.3318, 0.5729], ["Si", 0.8385, 0.6716, 0.5739], ["Si", 0.8331, 0.16, 0.5725], ["C", 0.1619, 0.6607, 0.5608], ["C", 0.3326, 0.0014, 0.5587], ["C", 0.168, 0.1699, 0.5594], ["C", 0.3355, 0.4992, 0.5591], ["C", 0.4965, 0.8303, 0.5612], ["C", 0.5036, 0.3337, 0.5603], ["C", 0.668, 0.6704, 0.5622], ["C", 0.8339, 0.998, 0.5585], ["C", 0.6653, 0.163, 0.5602], ["C", 0.8325, 0.5016, 0.56], ["C", 0.0001, 0.8335, 0.5588], ["C", 0.9981, 0.331, 0.56], ["Si", 0.1651, 0.6646, 0.5208], ["Si", 0.3334, 0.0005, 0.5199], ["Si", 0.1669, 0.1676, 0.5201], ["Si", 0.3339, 0.4999, 0.5201], ["Si", 0.4993, 0.8323, 0.521], ["Si", 0.5011, 0.3334, 0.5204], ["Si", 0.6672, 0.6681, 0.5213], ["Si", 0.8329, 0.9993, 0.5199], ["Si", 0.6661, 0.1657, 0.5206], ["Si", 0.8335, 0.5007, 0.5205], ["Si", 0.9993, 0.8328, 0.5199], ["Si", 0.9996, 0.333, 0.5205], ["C", 0.1667, 0.5, 0.5072], ["C", 0.3333, 0.8333, 0.5072], ["C", 0.1667, 1.0, 0.5072], ["C", 0.3333, 0.3333, 0.5072], ["C", 0.5, 0.6667, 0.5072], ["C", 0.5, 0.1667, 0.5072], ["C", 0.6667, 0.5, 0.5072], ["C", 0.8333, 0.8333, 0.5072], ["C", 0.6667, 1.0, 0.5072], ["C", 0.8333, 0.3333, 0.5072], ["C", 0.0, 0.6667, 0.5072], ["C", 0.0, 0.1667, 0.5072], ["Si", 0.1667, 0.5, 0.4676], ["Si", 0.3333, 0.8333, 0.4676], ["Si", 0.1667, 1.0, 0.4676], ["Si", 0.3333, 0.3333, 0.4676], ["Si", 0.5, 0.6667, 0.4676], ["Si", 0.5, 0.1667, 0.4676], ["Si", 0.6667, 0.5, 0.4676], ["Si", 0.8333, 0.8333, 0.4676], ["Si", 0.6667, 1.0, 0.4676], ["Si", 0.8333, 0.3333, 0.4676], ["Si", 0.0, 0.6667, 0.4676], ["Si", 0.0, 0.1667, 0.4676], ["C", 0.1667, 0.6667, 0.4544], ["C", 0.3333, 0.0, 0.4544], ["C", 0.1667, 0.1667, 0.4544], ["C", 0.3333, 0.5, 0.4544], ["C", 0.5, 0.8333, 0.4544], ["C", 0.5, 0.3333, 0.4544], ["C", 0.6667, 0.6667, 0.4544], ["C", 0.8333, 0.0, 0.4544], ["C", 0.6667, 0.1667, 0.4544], ["C", 0.8333, 0.5, 0.4544], ["C", 0.0, 0.8333, 0.4544], ["C", 0.0, 0.3333, 0.4544], ["Si", 0.1667, 0.6667, 0.415], ["Si", 0.3333, 0.0, 0.415], ["Si", 0.1667, 0.1667, 0.415], ["Si", 0.3333, 0.5, 0.415], ["Si", 0.5, 0.8333, 0.415], ["Si", 0.5, 0.3333, 0.415], ["Si", 0.6667, 0.6667, 0.415], ["Si", 0.8333, 0.0, 0.415], ["Si", 0.6667, 0.1667, 0.415], ["Si", 0.8333, 0.5, 0.415], ["Si", 0.0, 0.8333, 0.415], ["Si", 0.0, 0.3333, 0.415], ["C", 1.0, 0.5, 0.4019], ["C", 0.1667, 0.8333, 0.4019], ["C", 0.0, 0.0, 0.4019], ["C", 0.1667, 0.3333, 0.4019], ["C", 0.3333, 0.6667, 0.4019], ["C", 0.3333, 0.1667, 0.4019], ["C", 0.5, 0.5, 0.4019], ["C", 0.6667, 0.8333, 0.4019], ["C", 0.5, 1.0, 0.4019], ["C", 0.6667, 0.3333, 0.4019], ["C", 0.8333, 0.6667, 0.4019], ["C", 0.8333, 0.1667, 0.4019], ["Si", 1.0, 0.5, 0.3624], ["Si", 0.1667, 0.8333, 0.3624], ["Si", 0.0, 0.0, 0.3624], ["Si", 0.1667, 0.3333, 0.3624], ["Si", 0.3333, 0.6667, 0.3624], ["Si", 0.3333, 0.1667, 0.3624], ["Si", 0.5, 0.5, 0.3624], ["Si", 0.6667, 0.8333, 0.3624], ["Si", 0.5, 1.0, 0.3624], ["Si", 0.6667, 0.3333, 0.3624], ["Si", 0.8333, 0.6667, 0.3624], ["Si", 0.8333, 0.1667, 0.3624], ["C", 0.1667, 0.6667, 0.3492], ["C", 0.3333, 0.0, 0.3492], ["C", 0.1667, 0.1667, 0.3492], ["C", 0.3333, 0.5, 0.3492], ["C", 0.5, 0.8333, 0.3492], ["C", 0.5, 0.3333, 0.3492], ["C", 0.6667, 0.6667, 0.3492], ["C", 0.8333, 0.0, 0.3492], ["C", 0.6667, 0.1667, 0.3492], ["C", 0.8333, 0.5, 0.3492], ["C", 0.0, 0.8333, 0.3492], ["C", 0.0, 0.3333, 0.3492], ["H", 0.1667, 0.6667, 0.3268], ["H", 0.3333, 0.0, 0.3268], ["H", 0.1667, 0.1667, 0.3268], ["H", 0.3333, 0.5, 0.3268], ["H", 0.5, 0.8333, 0.3268], ["H", 0.5, 0.3333, 0.3268], ["H", 0.6667, 0.6667, 0.3268], ["H", 0.8333, 0.0, 0.3268], ["H", 0.6667, 0.1667, 0.3268], ["H", 0.8333, 0.5, 0.3268], ["H", 0.0, 0.8333, 0.3268], ["H", 0.0, 0.3333, 0.3268], ["Si", 0.9996, 0.5026, 0.0003], ["Si", 0.1634, 0.831, 0.9998], ["Si", 0.9948, 0.0053, 0.0002], ["Si", 0.1712, 0.3318, 0.9987], ["Si", 0.3351, 0.6683, 0.0003], ["Si", 0.3313, 0.17, 0.9993], ["Si", 0.5035, 0.503, 0.9992], ["Si", 0.6646, 0.8301, 0.0016], ["Si", 0.5045, 0.0035, 0.9999], ["Si", 0.6723, 0.3373, 0.0013], ["Si", 0.8306, 0.6639, 0.0014], ["Si", 0.8278, 0.1602, 0.9991], ["C", 0.1679, 0.6669, 0.0134], ["C", 0.3329, 0.0009, 0.0109], ["C", 0.1653, 0.1659, 0.0135], ["C", 0.335, 0.5007, 0.0123], ["C", 0.4996, 0.8347, 0.0133], ["C", 0.5014, 0.3344, 0.0122], ["C", 0.6665, 0.6656, 0.014], ["C", 0.8294, 0.9983, 0.0145], ["C", 0.668, 0.169, 0.0135], ["C", 0.8354, 0.5015, 0.0156], ["C", 0.9983, 0.8361, 0.0118], ["C", 0.0006, 0.3318, 0.0103], ["Si", 0.1667, 0.6663, 0.0527], ["Si", 0.3332, 0.0002, 0.0519], ["Si", 0.1662, 0.1665, 0.0526], ["Si", 0.3336, 0.4999, 0.0522], ["Si", 0.4998, 0.8337, 0.0527], ["Si", 0.5003, 0.3336, 0.0523], ["Si", 0.6665, 0.6659, 0.053], ["Si", 0.8326, 0.9997, 0.0531], ["Si", 0.6673, 0.1671, 0.0527], ["Si", 0.8337, 0.5001, 0.0537], ["Si", 0.9994, 0.834, 0.0522], ["Si", 0.0, 0.3327, 0.0517], ["C", 0.1667, 0.5, 0.0657], ["C", 0.3333, 0.8333, 0.0657], ["C", 0.1667, 1.0, 0.0657], ["C", 0.3333, 0.3333, 0.0657], ["C", 0.5, 0.6667, 0.0657], ["C", 0.5, 0.1667, 0.0657], ["C", 0.6667, 0.5, 0.0657], ["C", 0.8333, 0.8333, 0.0657], ["C", 0.6667, 1.0, 0.0657], ["C", 0.8333, 0.3333, 0.0657], ["C", 0.0, 0.6667, 0.0657], ["C", 0.0, 0.1667, 0.0657], ["Si", 0.1667, 0.5, 0.1053], ["Si", 0.3333, 0.8333, 0.1053], ["Si", 0.1667, 1.0, 0.1053], ["Si", 0.3333, 0.3333, 0.1053], ["Si", 0.5, 0.6667, 0.1053], ["Si", 0.5, 0.1667, 0.1053], ["Si", 0.6667, 0.5, 0.1053], ["Si", 0.8333, 0.8333, 0.1053], ["Si", 0.6667, 1.0, 0.1053], ["Si", 0.8333, 0.3333, 0.1053], ["Si", 0.0, 0.6667, 0.1053], ["Si", 0.0, 0.1667, 0.1053], ["C", 0.1667, 0.6667, 0.1185], ["C", 0.3333, 0.0, 0.1185], ["C", 0.1667, 0.1667, 0.1185], ["C", 0.3333, 0.5, 0.1185], ["C", 0.5, 0.8333, 0.1185], ["C", 0.5, 0.3333, 0.1185], ["C", 0.6667, 0.6667, 0.1185], ["C", 0.8333, 0.0, 0.1185], ["C", 0.6667, 0.1667, 0.1185], ["C", 0.8333, 0.5, 0.1185], ["C", 0.0, 0.8333, 0.1185], ["C", 0.0, 0.3333, 0.1185], ["Si", 0.1667, 0.6667, 0.1579], ["Si", 0.3333, 0.0, 0.1579], ["Si", 0.1667, 0.1667, 0.1579], ["Si", 0.3333, 0.5, 0.1579], ["Si", 0.5, 0.8333, 0.1579], ["Si", 0.5, 0.3333, 0.1579], ["Si", 0.6667, 0.6667, 0.1579], ["Si", 0.8333, 0.0, 0.1579], ["Si", 0.6667, 0.1667, 0.1579], ["Si", 0.8333, 0.5, 0.1579], ["Si", 0.0, 0.8333, 0.1579], ["Si", 0.0, 0.3333, 0.1579], ["C", 1.0, 0.5, 0.171], ["C", 0.1667, 0.8333, 0.171], ["C", 0.0, 0.0, 0.171], ["C", 0.1667, 0.3333, 0.171], ["C", 0.3333, 0.6667, 0.171], ["C", 0.3333, 0.1667, 0.171], ["C", 0.5, 0.5, 0.171], ["C", 0.6667, 0.8333, 0.171], ["C", 0.5, 1.0, 0.171], ["C", 0.6667, 0.3333, 0.171], ["C", 0.8333, 0.6667, 0.171], ["C", 0.8333, 0.1667, 0.171], ["Si", 1.0, 0.5, 0.2106], ["Si", 0.1667, 0.8333, 0.2106], ["Si", 0.0, 0.0, 0.2106], ["Si", 0.1667, 0.3333, 0.2106], ["Si", 0.3333, 0.6667, 0.2106], ["Si", 0.3333, 0.1667, 0.2106], ["Si", 0.5, 0.5, 0.2106], ["Si", 0.6667, 0.8333, 0.2106], ["Si", 0.5, 1.0, 0.2106], ["Si", 0.6667, 0.3333, 0.2106], ["Si", 0.8333, 0.6667, 0.2106], ["Si", 0.8333, 0.1667, 0.2106], ["C", 0.1667, 0.6667, 0.2237], ["C", 0.3333, 0.0, 0.2237], ["C", 0.1667, 0.1667, 0.2237], ["C", 0.3333, 0.5, 0.2237], ["C", 0.5, 0.8333, 0.2237], ["C", 0.5, 0.3333, 0.2237], ["C", 0.6667, 0.6667, 0.2237], ["C", 0.8333, 0.0, 0.2237], ["C", 0.6667, 0.1667, 0.2237], ["C", 0.8333, 0.5, 0.2237], ["C", 0.0, 0.8333, 0.2237], ["C", 0.0, 0.3333, 0.2237], ["H", 0.1667, 0.6667, 0.2461], ["H", 0.3333, 0.0, 0.2461], ["H", 0.1667, 0.1667, 0.2461], ["H", 0.3333, 0.5, 0.2461], ["H", 0.5, 0.8333, 0.2461], ["H", 0.5, 0.3333, 0.2461], ["H", 0.6667, 0.6667, 0.2461], ["H", 0.8333, 0.0, 0.2461], ["H", 0.6667, 0.1667, 0.2461], ["H", 0.8333, 0.5, 0.2461], ["H", 0.0, 0.8333, 0.2461], ["H", 0.0, 0.3333, 0.2461], ["O", 0.0214, 0.4088, 0.8699], ["O", 0.4493, 0.3272, 0.6454], ["O", 0.0579, 0.9547, 0.6497], ["N", 0.0127, 0.3368, 0.7291], ["O", 0.9293, 0.5491, 0.8018], ["O", 0.6772, 0.0422, 0.6454], ["B", 0.4231, 0.2813, 0.7276], ["N", 0.9827, 0.5347, 0.9646], ["O", 0.4634, 0.2347, 0.8923], ["N", 0.8605, 0.6848, 0.6105], ["B", 0.029, 0.3053, 0.787], ["O", 0.4254, 0.5127, 0.7873], ["O", 0.2503, 0.2927, 0.8722], ["O", 0.3336, 0.1802, 0.6056], ["B", 0.0311, 0.0261, 0.8457], ["B", 0.3606, 0.8232, 0.6712], ["B", 0.2488, 0.0131, 0.7246], ["O", 0.8237, 0.0799, 0.7294], ["B", 0.3081, 0.6788, 0.9393], ["O", 0.3061, 0.624, 0.6073], ["O", 0.8728, 0.6558, 0.7149], ["O", 0.7184, 0.3682, 0.9676], ["B", 0.512, 0.55, 0.7221], ["O", 0.1726, 0.842, 0.6044], ["N", 0.2735, 0.6091, 0.8706], ["B", 0.9259, 0.1968, 0.7435], ["O", 0.2453, 0.6936, 0.7531], ["B", 0.8354, 0.507, 0.9638], ["O", 0.5308, 0.0216, 0.966], ["O", 0.0944, 0.1569, 0.8344], ["O", 0.814, 0.6252, 0.9672], ["O", 0.5857, 0.4419, 0.8101], ["B", 0.8206, 0.3563, 0.6212], ["O", 0.4934, 0.4916, 0.6072], ["O", 0.8769, 0.0106, 0.6428], ["O", 0.9544, 0.4562, 0.6086], ["O", 0.4004, 0.0876, 0.6437], ["Sc", 0.2701, 0.5357, 0.7423], ["O", 0.9596, 0.6506, 0.6691], ["O", 0.0681, 0.2053, 0.6923], ["O", 0.4036, 0.6931, 0.9181], ["B", 0.6578, 0.0881, 0.9506], ["B", 0.5647, 0.2489, 0.873], ["Sc", 0.379, 0.0959, 0.7766], ["O", 0.9896, 0.5224, 0.7058], ["B", 0.2724, 0.2696, 0.9509], ["O", 0.3227, 0.19, 0.9654], ["O", 0.6492, 0.5637, 0.646], ["B", 0.7582, 0.6301, 0.6293], ["B", 0.5799, 0.5422, 0.9396], ["O", 0.873, 0.2632, 0.9077], ["O", 0.5715, 0.4332, 0.9229], ["O", 0.3425, 0.6734, 0.9662], ["O", 0.631, 0.5772, 0.7079], ["B", 0.2795, 0.8317, 0.7581], ["B", 0.3419, 0.6543, 0.8932], ["O", 0.5446, 0.2777, 0.719], ["O", 0.4079, 0.4003, 0.7281], ["O", 0.7491, 0.1617, 0.689], ["O", 0.6368, 0.1139, 0.9237], ["B", 0.4482, 0.9626, 0.7158], ["B", 0.7176, 0.0828, 0.713], ["B", 0.6444, 0.2929, 0.7398], ["B", 0.4502, 0.3152, 0.9125], ["B", 0.3938, 0.1977, 0.6311], ["B", 0.7427, 0.1678, 0.6602], ["O", 0.6771, 0.2273, 0.8793], ["O", 0.1784, 0.3619, 0.6066], ["B", 0.0027, 0.492, 0.8133], ["O", 0.2767, 0.8882, 0.7832], ["O", 0.1497, 0.8044, 0.9658], ["O", 0.4271, 0.9394, 0.6878], ["O", 0.8116, 0.3049, 0.6478], ["O", 0.21, 0.463, 0.6983], ["B", 0.5577, 0.5163, 0.7889], ["O", 0.1798, 0.6663, 0.9316], ["O", 0.4727, 0.9892, 0.6065], ["N", 0.7965, 0.3656, 0.7402], ["O", 0.8325, 0.1459, 0.6061], ["O", 0.9726, 0.9054, 0.8556], ["B", 0.9381, 0.6104, 0.6963], ["B", 0.002, 0.334, 0.8939], ["B", 0.4995, 0.3062, 0.8228], ["O", 0.9635, 0.3484, 0.8052], ["O", 0.6545, 0.6783, 0.9283], ["O", 0.693, 0.3322, 0.6076], ["B", 0.77, 0.6942, 0.7071], ["O", 0.661, 0.5791, 0.7698], ["B", 0.2963, 0.4302, 0.8004], ["O", 0.2298, 0.4823, 0.6492], ["O", 0.3224, 0.8397, 0.6445], ["O", 0.6535, 0.8093, 0.9681], ["O", 0.1953, 0.3243, 0.9647], ["B", 0.1003, 0.6715, 0.9537], ["O", 0.6846, 0.8811, 0.6085], ["O", 0.5846, 0.0152, 0.7259], ["O", 0.8061, 0.8274, 0.6988], ["O", 0.3798, 0.2023, 0.8102], ["O", 0.1156, 0.5633, 0.8313], ["N", 0.7974, 0.1174, 0.9633], ["B", 0.399, 0.9734, 0.6303], ["Sc", 0.764, 0.468, 0.7772], ["B", 0.2386, 0.4918, 0.6206], ["O", 0.1404, 0.9684, 0.7074], ["B", 0.8629, 0.0361, 0.9527], ["O", 0.9737, 0.0281, 0.9666], ["B", 0.2547, 0.5473, 0.6743], ["O", 0.7997, 0.9383, 0.9306], ["N", 0.3325, 0.9445, 0.7345], ["B", 0.5231, 0.4553, 0.6323], ["B", 0.7291, 0.2028, 0.9034], ["O", 0.1807, 0.3904, 0.7822], ["O", 0.0172, 0.0102, 0.6042], ["Sc", 0.9876, 0.9948, 0.6874], ["O", 0.9525, 0.1841, 0.771], ["B", 0.9828, 0.9938, 0.6313], ["B", 0.9264, 0.4121, 0.7247], ["Sc", 0.0669, 0.7771, 0.6385], ["B", 0.1391, 0.5282, 0.8573], ["O", 0.4682, 0.642, 0.7301], ["B", 0.7019, 0.8065, 0.9416], ["O", 0.1063, 0.3171, 0.9073], ["O", 0.5574, 0.2865, 0.8464], ["B", 0.0898, 0.3246, 0.7043], ["O", 0.3241, 0.6902, 0.6808], ["N", 0.3074, 0.2903, 0.9214], ["O", 0.303, 0.1548, 0.7386], ["O", 0.5096, 0.5084, 0.965], ["B", 0.2096, 0.2829, 0.8454], ["O", 0.2848, 0.3972, 0.8279], ["B", 0.7631, 0.0183, 0.6249], ["B", 0.219, 0.2998, 0.8998], ["O", 0.5832, 0.2581, 0.7669]]}, "definitions": "The barrier for holes is the channel's valence edge less the insulator's, and that for electrons is the insulator's conduction edge less the channel's. By our own rule, the glass's valence edge passes over one filled level for every 20 anions, which in oxides usually puts it 0.2 to 0.7 eV under the highest, and with nitrogen can put it further. Its conduction edge passes over up to as many empty levels that are spread over fewer than ten atoms.", "run_times": ["r²SCAN and HSE06 on the channel's crystal (8 atoms): 8 s on 16 vCPUs (Intel Xeon).", "melt, quench and vibrations of the glass with PET-MAD, 6 runs (131 atoms): 1,774 to 3,692 s each on 4 vCPUs (AMD EPYC, Intel Xeon).", "r²SCAN relaxation of the glass in the DFT code, 6 runs (131 atoms): 337 to 833 s each on 16 vCPUs (AMD EPYC, Intel Xeon).", "levels of the glass in the DFT code, once with HSE06 and twice with dielectric-dependent PBE0, 6 runs (131 atoms): 321 to 393 s each on 16 vCPUs (AMD EPYC, Intel Xeon).", "melt and quench of the insulator on the channel with PET-MAD, 10 runs (301 atoms): 750 to 4,580 s each on 16 vCPUs (AMD EPYC, Intel Xeon).", "r²SCAN relaxation of the stack in the DFT code, 10 runs (397 atoms): 184 to 503 s each on 16 vCPUs (AMD EPYC, Intel Xeon)."]}